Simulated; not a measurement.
{"formula": "HgZn3Se4", "space_group": "Pmn2_1", "property": "surface energy and band edges", "of": {"face": "(0 1 0)", "termination": "HgZnSe, with Se at 0.16 Å beneath it as cut"}, "method": {"name": "r²SCAN+rVV10 on a slab, with HSE06 for the band edges that are marked so", "program": "dft", "known_error": "In our tests on ten faces, ionisation energies were on average 0.4 eV off in HSE06 and 0.8 in r²SCAN, and up to 1.1 and 1.7 too low (MgO), and seven faces' affinities 0.3 and 0.4 eV off on average, and up to 0.9 and 1.2; the surface energy is untested."}, "notes": ["The cut breaks 3.7 Hg–Se (2.66 Å) and 3.7 Zn–Se (2.45 Å) bonds per nm², for the two new faces together.", "The slab is bare and stoichiometric. A learned potential (PET-OMat) chose its cut and starting positions, from which r²SCAN+rVV10 relaxed it, with its middle held. A reconstruction may have been missed.", "The values leave out spin–orbit coupling.", "The remaining notes are on the crystal's structure and ground state.", "Without spin–orbit coupling, a narrow gap in r²SCAN+rVV10 of a compound of Sb, Te, Hg or Tl can be too wide as well as too narrow."], "structure": {"cell": {"a": 8.127, "b": 7.031, "c": 6.69}, "sites": [["Hg", "2a", 0, 0.1651, 0], ["Zn", "2a", 0, 0.8261, 0.4948], ["Zn", "4b", 0.2495, 0.3357, 0.4927], ["Se", "2a", 0, 0.161, 0.3953], ["Se", "2a", 0, 0.8109, 0.86], ["Se", "4b", 0.2364, 0.6579, 0.3583]], "relaxed_in": "r²SCAN+rVV10", "starting_structure": "a calculated one from the Alexandria database", "slab": {"atoms": 48, "thickness_A": 21.1, "surface_cell": {"a": 6.69, "b": 8.13, "gamma": 90.0}}}, "values": {"surface_energy_J_per_m2": 0.41, "ionisation_energy_eV": 5.8, "electron_affinity_eV": 4.68, "ionisation_energy_hse06_eV": 6.11, "electron_affinity_hse06_eV": 4.42, "gap_at_face_eV": 1.12, "tensile_surface_stress_averaged_over_directions_N_per_m": 0.3, "outer_atoms_move_out_from_slab_middle_A": {"Zn": -0.61, "Hg": -0.54, "Se": 0.18}}, "ground_state": {"method": "r²SCAN+rVV10", "program": "dft", "energy_above_hull_meV_per_atom": 15, "magnetic_order": "none"}, "notes_on_the_results": {"notes": ["Another cut of this face gives 0.47 J/m²."]}, "run_times": {"this_property": ["The learned potential PET-OMat, first guess at the structure, which DFT may not use (16 atoms): 9 s on 4 vCPUs (AMD EPYC).", "The learned potential PET-OMat, screening and relaxations of candidate slabs, 4 runs (at most 128 atoms): from 66 s (1 face) to 4.5 min (13 faces) on 16 vCPUs, summing to 8.7 min.", "r²SCAN+rVV10 relaxation in a fixed cell, 10 runs (cell with vacuum): from 23 s (32 atoms, 6 k-points, 5 steps) to 47 s (48 atoms, 9 k-points, 4 steps) on 16 vCPUs, summing to 5.4 min.", "r²SCAN+rVV10 single point, 6 runs (32 atoms, cell with vacuum): from 41 s (9 k-points) to 48 s (4 k-points) on 4 vCPUs (AMD EPYC), summing to 4.4 min.", "r²SCAN+rVV10 single point, 10 runs (cell with vacuum): from 9 s (32 atoms, 6 k-points) to 34 s (48 atoms, 9 k-points) on 16 vCPUs (AMD EPYC), summing to 3.7 min.", "r²SCAN+rVV10 single point, 3 runs (16 atoms): from 14 s (30 k-points) to 23 s (36 k-points) on 4 vCPUs (Intel Xeon), summing to 58 s.", "r²SCAN+rVV10 single point with band energies, 5 runs (48 atoms, cell with vacuum): from 53 s (9 k-points, bands at 16 k-points) to 95 s (9 k-points, bands at 20 k-points) on 16 vCPUs (AMD EPYC), summing to 5.6 min.", "r²SCAN+rVV10 single point with band energies, 2 runs (16 atoms, bands at 1 k-point): 25 s (54 k-points) and 30 s (3×3×3 k-mesh) on 4 vCPUs (AMD EPYC).", "HSE06 single point (16 atoms, 54 k-points): 43 s on 16 vCPUs (AMD EPYC).", "HSE06 single point, 5 runs (32 atoms, 4 k-points, cell with vacuum): 32 to 71 s each on 16 vCPUs (AMD EPYC), summing to 4.3 min.", "Together these used 8.0 vCPU-hours.", "These runs were for 5 cuts of its faces together."]}}